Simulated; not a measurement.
{"formula": "Lu2Sn2O7", "space_group": "Fd-3m", "property": "point defect", "of": {"defect": "interstitial Sn"}, "method": {"name": "DD-RSH-CAM supercell at one k-point, with the atoms held where r²SCAN left them after a search in PBEsol, and corrected for its size", "program": "VASP 6.6.1, with our DFT code for the band gap and the permittivities, and pydefect 0.10.1 for the correction", "known_error": "This sort of defect wasn't checked systematically, but donors' levels deeper than 0.1 eV were 0.4 eV from measured ones on average, and anion vacancies' 0.2 eV."}, "notes": ["Each charge's spin was chosen at a k-point that splits degenerate levels, and in PBEsol unless another came close there, so a higher one may be the true one. Only its likeliest places were calculated, so a lower one may have been missed. Only the nearest neighbours are listed, so longer bonds may be left out.", "In our tests on nine oxides of Zn, Cd or main-group metals, DD-RSH-CAM's gap was always wider than the measured one, by 0.7 eV on average. So this gap may be too wide, and levels may lie nearer one edge or both than is given.", "The remaining notes are on the crystal's structure and ground state.", "The gap in r²SCAN is typically 20 to 30% too narrow, by our tests."], "caution": "Some of these results are doubtful; see the notes after them.", "structure": {"origin_choice": 2, "cell": {"a": 10.3}, "sites": [["Lu", "16c", 0, 0, 0], ["Sn", "16d", 0.5, 0.5, 0.5], ["O", "8a", 0.125, 0.125, 0.125], ["O", "48f", 0.4098, 0.125, 0.125]], "relaxed_in": "r²SCAN", "starting_structure": "a calculated one from the Materials Project"}, "values": {"host_band_gap_eV": 5.64, "stable_charges": [4, 2, 1, 0], "further_charges_may_be_stable": true, "transition_levels": [{"charges": "+4/+2", "above_valence_band_eV": 3.31, "below_conduction_band_eV": 2.32}, {"charges": "+2/+1", "above_valence_band_eV": 4.71, "below_conduction_band_eV": 0.92}, {"charges": "+1/0", "above_valence_band_eV": 5.11, "below_conduction_band_eV": 0.52}]}, "ground_state": {"method": "r²SCAN", "program": "our DFT code", "energy_above_hull_meV_per_atom": 0, "magnetic_order": "none"}, "notes_on_the_results": {"notes": ["Charges from +4 to 0 were calculated, in a supercell of 88 atoms whose images lie 10.3 Å apart. There, at one mean-value k-point, away from Γ, VASP relaxed 19 defect structures with PBEsol, and then, with r²SCAN, the best at each charge that the defect held. A relaxation stops, often at its first step in the second functional, once it is predicted to gain under 4 meV more in the first or 8 meV in the second, and that gain is counted. One that runs out of steps may have up to 50 meV left. The size correction (after Kumagai and Oba) uses a static permittivity of 21.", "VASP then ran DD-RSH-CAM on five of the defect's structures and on the perfect cell, with the atoms held. Those are the states that were stable in r²SCAN or might become so, and the hybrid hasn't tested any other charge. The valence-band top is the perfect cell's highest level, moved by r²SCAN's step from its k-point to the true top, and the gap of 5.6 eV is DD-RSH-CAM's by our DFT code. These values leave out spin–orbit coupling, which narrows the ground state's gap by 0.02 eV. DD-RSH-CAM's share of exact exchange falls from 100% at short range to 25% at long range, which is the inverse of the crystal's electronic permittivity, and is half way between at 0.3 Å.", "As the Fermi level rises through the gap, the defect's charge goes from +4 to +2, then +1, then 0. (+4/+2) lies 3.31 eV above the valence-band top and 2.32 eV below the conduction-band bottom. It takes more than one electron at once (negative U), and there the charge +3 lies 0.45 eV higher. (+2/+1) lies 4.71 eV above the valence-band top and 0.92 eV below the conduction-band bottom. (+1/0) lies 5.11 eV above the valence-band top and 0.52 eV below the conduction-band bottom. No negative state was found to be stable in the gap.", "Counting from the valence-band top, the study from r²SCAN's energies, in HSE06's gap of 4.4 eV, has (+4/+2) at 2.45 eV; (+2/+1) at 3.75 eV; (+1/0) at 4.20 eV. That puts (+4/+2) 1.97 eV, (+2/+1) 0.67 eV and (+1/0) 0.22 eV below HSE06's conduction-band bottom.", "At a charge of +2, it has 4 O at 2.10 to 2.27 Å, and 2 O atoms have moved 0.7 to 1.0 Å off their sites. At a charge of +1, with one unpaired electron and 48% of the atoms' spin on one Sn, it has 4 O at 2.21 to 2.33 Å, and one Lu atom has moved 1.5 Å away from it. At a charge of 0, it has 4 O at 2.29 to 2.38 Å, and one Lu atom has moved 1.4 Å away from it. At a charge of +4, it has 6 O at 2.02 to 2.14 Å.", "No run was made at a negative charge, since the search stops where PBEsol shows no level of the defect's own for more electrons, so such a state isn't ruled out."]}, "run_times": {"this_property": ["Our DFT code, r²SCAN DFPT permittivity and Born charges with their ground state (22 atoms, 4×4×4 k-mesh, further k-points of its own for the field's response): 29 s on 4 vCPUs (Intel Xeon 6975P-C).", "Our DFT code, RPA@r²SCAN dielectric matrix at one q-point with its ground state (22 atoms, 4 k-points, 1,140 empty bands, 150 eV screening cutoff): 30 s on 16 vCPUs (AMD EPYC).", "Our DFT code, DD-RSH-CAM single point (22 atoms, 3×3×3 k-mesh): 39 s on 16 vCPUs (AMD EPYC).", "Our DFT code, r²SCAN single point (22 atoms, 4×4×4 k-mesh): 11 s on 4 vCPUs (AMD EPYC).", "Our DFT code, HSE06 single point (22 atoms, 3×3×3 k-mesh): 21 s on 16 vCPUs (AMD EPYC).", "Our DFT code, r²SCAN single point with band energies (22 atoms, 4×4×4 k-mesh, bands at 4 k-points): 11 s on 4 vCPUs (AMD EPYC).", "Our DFT code, r²SCAN DFPT Γ-point phonons, permittivity and Born charges with their ground state (22 atoms, 4×4×4 k-mesh, further k-points of its own for the field's response): 65 s on 16 vCPUs (AMD EPYC).", "pydefect, finite-size charge corrections, 22 runs: 2 to 3 s each on 4 vCPUs, summing to 55 s.", "Its runs, timed or not, include those on the perfect crystal, and the semilocal search for the defect's structures."]}}